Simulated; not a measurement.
{"formula": "Sr7Nb6O21", "space_group": "R-3", "property": "surface energy and work function", "of": {"face": "(0 1 -1 2)", "terminations": ["SrO, with Sr at 0.80 Å, 2 O (out of 3 O) at 0.91 Å and SrO2 at 1.14 Å beneath it as cut", "O (out of 3 O), with Nb at 0.49 Å and 2 O at 1.06 Å beneath it as cut"]}, "method": {"name": "r²SCAN on a slab", "program": "dft", "known_error": "In our r²SCAN tests, work functions were 0.2 eV too low on average and up to 0.7 (37 faces of 16 crystals), and five elements' mean surface energies within 21% of measurement; compounds' are untested."}, "notes": ["The surface stress is rough: in our test on one face of a metal, it went from 0.8 to 1.9 N/m with the mesh and the thickness.", "The cut isn't flat, but goes round some atoms.", "The slab's two sides differ, so its energy and stress are their means, and any pair of numbers is in the order of the terminations.", "The slab is bare and stoichiometric. A learned potential (PET-OMat) chose its cut and starting positions, from which r²SCAN relaxed it, with its middle held. A reconstruction may have been missed, and no other thickness was tried."], "caution": "Some of these results are doubtful; see the notes after them.", "structure": {"cell": {"a": 5.679, "c": 48.53}, "sites": [["Sr", "3a", 0, 0, 0], ["Sr", "6c", 0, 0, 0.1525], ["Sr", "6c", 0, 0, 0.2327], ["Sr", "6c", 0, 0, 0.3837], ["Nb", "6c", 0, 0, 0.0728], ["Nb", "6c", 0, 0, 0.3095], ["Nb", "6c", 0, 0, 0.457], ["O", "9e", 0.5, 0, 0], ["O", "18f", 0.0048, 0.4623, 0.2398], ["O", "18f", 0.001, 0.4388, 0.1404], ["O", "18f", 0.0054, 0.5243, 0.6196]], "relaxed_in": "r²SCAN", "starting_structure": "a measured one from the Crystallography Open Database", "slab": {"atoms": 102, "thickness_A": 14.5, "surface_cell": {"a": 5.68, "b": 16.51, "gamma": 90.0}}}, "values": {"mean_surface_energy_J_per_m2": 1.28, "work_function_eV": [1.91, 2.48], "mean_tensile_surface_stress_averaged_over_directions_N_per_m": 0.3, "outer_atoms_move_out_from_slab_middle_A": [{"O": -0.23, "Sr": -0.23}, {"O": 0.35}]}, "ground_state": {"method": "r²SCAN", "program": "dft", "energy_above_hull_meV_per_atom": 0, "magnetic_order": "none"}, "notes_on_the_results": {"notes": ["Relaxing moves O atoms by up to 1.5 Å, so the values are of a face that has rearranged, and may no longer end as it was cut.", "The cut breaks 23.5 Sr–O (2.56 to 3.09 Å) and 6.4 Nb–O (1.96 to 2.04 Å) bonds per nm², besides 4.3 Sr–O (3.24 to 3.32 Å) contacts, for the two new faces together.", "Another cut of this face gives 1.27 J/m², as the mean of its two sides.", "The remaining notes are on the crystal's structure and ground state.", "The ground state's Fermi level lies about 0.4 eV above a gap of about 3.0 eV, with 2 electrons between them for every 34 atoms."]}, "run_times": {"this_property": ["The learned potential PET-OMat, first guess at the structure, which DFT may not use (34 atoms): 12 s on 4 vCPUs (AMD EPYC).", "The learned potential PET-OMat, screening and relaxations of candidate slabs, 6 runs: from 8 s (at most 96 atoms) to 13 min (at most 173 atoms, 13 faces) on 16 vCPUs, summing to 20 min.", "r²SCAN relaxation in a fixed cell, 4 runs (cell with vacuum): from 23 s (34 atoms, 49 k-points, 7 steps) to 15 min (102 atoms, 21 k-points, 13 steps) on 16 vCPUs (AMD EPYC), summing to 27 min.", "r²SCAN single point, 7 runs: from 20 s (34 atoms, 100 k-points, cell with vacuum) to 7.6 min (102 atoms, 40 k-points, cell with vacuum) on 16 vCPUs (AMD EPYC), summing to 25 min.", "Together these used 19 vCPU-hours.", "These runs were for 4 cuts of its faces together."]}}